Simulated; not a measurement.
{"formula": "Fe2Pt", "space_group": "C2/m", "property": "Bader charges", "method": {"name": "r²SCAN, with Bader's analysis of the density", "program": "our DFT code", "known_error": "In our tests on over 100 crystals, our DFT code's and VASP's mean charges of an element differed by 0.01 e in the median, and by about 0.3 e at most, in perchlorates, where our DFT code's match a calculation with all the electrons."}, "notes": ["Sites are numbered by element in the order of the structure's list, and are given only where an element's atoms differ by 0.05 e or more.", "A Bader charge is not an oxidation state: in a salt it's usually smaller, and in an alloy it also counts how the atoms share the space.", "Our own script averages the atoms' charges, and gives any maximum of the density on a bond between two like atoms of a non-metal or metalloid to those atoms.", "Electrons between the atoms, as in an electride, count as an atom's unless the density has a maximum there.", "The values leave out spin–orbit coupling.", "The remaining notes are on the crystal's structure and ground state.", "r²SCAN puts the magnetic metals Cr, Fe and Co too low in energy beside many of their compounds, so one that has been made can seem unstable, most of all where that element is among its competing phases.", "r²SCAN can give a metal moments that are too large, or that the real one lacks, and can choose the wrong order."], "caution": "The crystal's structure or ground state is in some doubt; see the notes after the results.", "structure": {"cell": {"a": 9.315, "b": 2.838, "c": 6.396, "beta": 110.18}, "sites": [["Fe", "4i", -0.0161, 0, 0.2578], ["Fe", "4i", 0.3377, 0, 0.4362], ["Pt", "4i", 0.3378, 0, 0.8902]], "relaxed_in": "r²SCAN", "starting_structure": "a calculated one from the Alexandria database"}, "values": {"mean_charges_e": {"Fe": 0.38, "Pt": -0.75}, "charges_of_unlike_sites_e": {"Fe1": 0.47, "Fe2": 0.28}, "mean_basin_volumes_Å3": {"Fe": 11.0, "Pt": 17.8}}, "ground_state": {"method": "r²SCAN", "program": "our DFT code", "energy_above_hull_meV_per_atom": 53, "magnetic_order": "ferromagnetic"}, "notes_on_the_results": {"notes": ["The remaining notes are on the crystal's structure and ground state.", "The crystal's relaxation moved far from the starting structure.", "Another structure of this formula, one from Alexandria in space group I4_1/amd, lies 19 meV per atom below the crystal."]}, "run_times": {"this_property": ["Our DFT code, r²SCAN single point with Bader charges (6 atoms, 1,152 k-points, spin-polarised): 40 s on 16 vCPUs (AMD EPYC)."]}}